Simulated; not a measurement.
{"formula": "MgTiPt2Sb2", "space_group": "I-42d", "property": "band gap", "method": {"name": "HSE06, without phonons or spin–orbit coupling, but for the values that name the coupling", "program": "dft", "known_error": "In our tests on nine compounds of Pd, Pt or Ir without moments, none an oxide, fluoride or chloride, HSE06 missed the measured gap by 0.3 eV on average, either way."}, "notes": ["The change that spin–orbit coupling makes to the gap is from HSE06 made self-consistent with it."], "structure": {"cell": {"a": 6.231, "c": 12.527}, "sites": [["Mg", "4a", 0, 0, 0], ["Ti", "4b", 0, 0, 0.5], ["Pt", "8d", 0.2706, 0.25, 0.125], ["Sb", "8c", 0, 0, 0.2441]], "relaxed_in": "r²SCAN", "starting_structure": "a calculated one from the Open Quantum Materials Database"}, "values": {"band_gap_eV": 1.05, "gap_type": "direct", "valence_top_at": "Γ", "conduction_bottom_at": "Γ", "least_direct_gap_eV": 1.05, "band_gap_with_spin_orbit_eV": 0.99, "least_direct_gap_with_spin_orbit_eV": 0.99}, "ground_state": {"method": "r²SCAN", "program": "dft", "energy_above_hull_meV_per_atom": 0, "band_gap_eV": 0.79, "band_gap_with_spin_orbit_eV": 0.7, "magnetic_order": "none"}, "run_times": {"this_property": ["HSE06 single point with band energies, 2 runs (12 atoms): 13 s (16 k-points, bands at 1 k-point) and 57 s (75 k-points, bands at 5 k-points) on 16 vCPUs.", "HSE06+SOC single point with band energies (12 atoms, 16 k-points, bands at 1 k-point): 94 s on 16 vCPUs (AMD EPYC).", "Together these used 44 vCPU-minutes."]}}